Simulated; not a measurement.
{"formula": "Nb2C", "space_group": "P-31m", "property": "phonon-limited electrical resistivity", "method": {"name": "Harmonic phonons and their coupling to the electrons by linear response in r²SCAN, without spin–orbit coupling, and then the Boltzmann equation, whose result our own script scales to the converged plasma energy", "program": "dft", "known_error": "In our tests it gave 0.35 to 1.6 times the measured resistivities of 37 compounds, and typically 0.85 times."}, "notes": ["The mesh of phonons stands for a supercell 12 Å wide. The electrons' smearing of 0.4 eV, with which the phonons were calculated, can hide a weak charge-density wave. For the sums over the Fermi surface, the phonons and their coupling were interpolated onto a much denser mesh.", "The resistivity that is given without an axis is the inverse of the conductivity's mean over directions, the mean free path is a mean too, and the plasma energy a root mean square.", "In our tests on 20 superconductors, λ in r²SCAN was typically 1.5 times the value inferred from experiment."], "caution": "The crystal's structure or ground state is in some doubt; see the notes after the results.", "structure": {"cell": {"a": 5.431, "c": 4.949}, "sites": [["Nb", "6k", 0.3376, 0, 0.2491], ["C", "1a", 0, 0, 0], ["C", "2d", "1/3", "2/3", 0.5]], "relaxed_in": "r²SCAN", "starting_structure": "a calculated one from the Materials Cloud three-dimensional crystals database, as copied in the data set Massive Atomic Diversity"}, "values": {"resistivity_300K_microohm_cm": 37, "resistivity_by_axis_300K_microohm_cm": {"a": 42, "c": 30}, "resistivity_rise_300K_percent_per_K": 0.4, "resistivity_77K_microohm_cm": 4.2, "resistivity_of_8nm_wire_along_best_of_three_axes_300K_microohm_cm": 47, "current_weighted_mean_free_path_300K_nm": 6.0, "drude_lifetime_300K_fs": 14, "electronic_thermal_conductivity_by_wiedemann_franz_300K_W_per_m_K": 20, "plasma_energy_eV": 3.1, "plasma_energy_by_axis_eV": {"a": 3.0, "c": 3.5}, "root_mean_square_fermi_speed_1e6_m_per_s": 0.39, "states_of_both_spins_at_fermi_level_per_eV_per_atom": 0.35, "electron_phonon_coupling_lambda": 0.33, "transport_electron_phonon_coupling": 0.33, "phonon_energy_below_which_half_of_the_transport_coupling_lies_meV": 23, "phonon_energy_below_which_half_of_the_resistivity_at_77K_lies_meV": 20}, "measured": ["Measured on Nb2C (hcp, P63/mmc): resistivity 65 μΩ cm (298 K)."], "ground_state": {"method": "r²SCAN", "program": "dft", "energy_above_hull_meV_per_atom": 21, "magnetic_order": "none"}, "notes_on_the_results": {"notes": ["In μΩ cm, the resistivity is 1207 times the transport coupling, λ_tr, over the square of the plasma energy in eV, times 0.89 for how fully 300 K excites the phonons, and times 1.01 for the rest: the current favours the states that scatter least, and the bands change within kT of the Fermi level. The rise with temperature and the value at 77 K are by Ziman's formula, which at 77 K lay 10 to 80% above the full Boltzmann equation in our tests.", "The wire is a square one along c, the best of three directions at right angles, whose walls scatter every electron diffusely. Wires in other directions may differ: in our two tests on cubic metals, they gave up to 7% more in NiAl, and about twice as much in ReO₃.", "The mean free path isn't scaled to the converged plasma energy, and its convergence with the mesh for the Fermi surface wasn't checked. With an eighth of the points on the mesh for the Fermi surface, the resistivity comes out 5% higher, and changes by up to 5% along single directions, and the wire's differs by 10%. The density of states on the mesh for the Fermi surface is 4% below the converged one, so λ is probably about as much too low. The figure that is given for the states at the Fermi level is the converged one, and not the mesh's. The phonons' own mesh wasn't refined. At q = (0, 0, 0.5) and q = (0.5, 0, 0.5) in the reciprocal axes of the cell that is given, where a distortion would double the primitive cell, the phonons are merely interpolated, so an instability there could be missed.", "The remaining notes are on the crystal's structure and ground state.", "The crystal lies 21 meV per atom above another structure of this formula, one from the Materials Project in space group Pnma."]}, "run_times": {"this_property": ["r²SCAN single point, 2 runs (9 atoms): 5 s (81 k-points) and 8 s (810 k-points) on 4 vCPUs (AMD EPYC).", "r²SCAN relaxation (9 atoms, 392 k-points, 3 steps): 6 s on 16 vCPUs (AMD EPYC).", "r²SCAN DFPT electron–phonon coupling with its ground state, Boltzmann resistivity and Eliashberg equations (9 atoms, 324 k-points, 12-point q-mesh, 6,144-point fine k- and q-mesh): 48 min on 60 vCPUs (Intel Xeon).", "Together these used 48 vCPU-hours."]}}